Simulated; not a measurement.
{"formula": "Hg3Te2Br2", "space_group": "I2_13", "property": "surface energy and band edges", "of": {"face": "(2 1 1)", "terminations": ["Hg (out of HgTe), with TeBr at 1.24 Å beneath it as cut", "Te (out of HgTe), with Br at 0.15 Å beneath it as cut"]}, "method": {"name": "r²SCAN+rVV10 on a slab", "program": "dft"}, "notes": ["The cut shares one plane's atoms unevenly between the two sides, and a face that ends in a whole plane can have very different values.", "The slab's two sides differ, so its energy and stress are their means, and any pair of numbers is in the order of the terminations.", "The slab is bare and stoichiometric. A learned potential (PET-OMat) chose its cut and starting positions, from which r²SCAN+rVV10 relaxed it, with its middle held.", "The values leave out spin–orbit coupling.", "The remaining notes are on the crystal's structure and ground state.", "The gap in r²SCAN+rVV10 is typically 20 to 30% too narrow, by our tests."], "caution": "Some of these results are doubtful; see the notes after them.", "structure": {"cell": {"a": 9.574}, "sites": [["Hg", "12b", 0.3084, 0, 0.25], ["Te", "8a", 0.2794, 0.2794, 0.2794], ["Br", "8a", 0.0199, 0.0199, 0.0199]], "relaxed_in": "r²SCAN+rVV10", "starting_structure": "a measured one from the Crystallography Open Database", "slab": {"atoms": 70, "thickness_A": 19.5, "surface_cell": {"a": 8.29, "b": 13.54, "gamma": 90.0}}}, "values": {"mean_surface_energy_J_per_m2": null, "ionisation_energy_eV": null, "electron_affinity_eV": null}, "ground_state": {"method": "r²SCAN+rVV10", "program": "dft", "energy_above_hull_meV_per_atom": 0, "magnetic_order": "none"}, "notes_on_the_results": {"notes": ["More than 3.5 Å below the face, neighbouring atoms move 1.9 Å against each other as the slab relaxes, so it may no longer be a piece of this crystal. So its figures are unreliable, and none is given as a value.", "The cut breaks 4.5 Hg–Br (3.07 Å) and 2.7 Hg–Te (2.70 Å) bonds per nm², besides 4.5 Hg–Br (3.54 Å) contacts, for the two new faces together."], "on_the_method": {"known_error": "None applies, since it gives no value."}}, "run_times": {"this_property": ["The learned potential PET-OMat, first guess at the structure, which DFT may not use (14 atoms): 8 s on 4 vCPUs (Intel Xeon).", "The learned potential PET-OMat, screening and relaxations of candidate slabs, 4 runs (at most 128 atoms): from 71 s (1 face) to 6.7 min (9 faces) on 16 vCPUs, summing to 12 min.", "r²SCAN+rVV10 relaxation in a fixed cell, 6 runs (cell with vacuum): from 49 s (42 atoms, 4 k-points, 9 steps) to 6.9 min (70 atoms, 6 k-points, 21 steps) on 16 vCPUs, summing to 20 min.", "r²SCAN+rVV10 single point, 20 runs: from 19 s (14 atoms, 42 k-points) to 5.6 min (84 atoms, 6 k-points, cell with vacuum) on 16 vCPUs, summing to 38 min.", "r²SCAN+rVV10 single point (14 atoms, 36 k-points): 35 s on 4 vCPUs (Intel Xeon).", "r²SCAN+rVV10 single point (168 atoms, 12 k-points, cell with vacuum): 13 min on 32 vCPUs (Intel Xeon).", "r²SCAN+rVV10 single point, 4 runs: from 24 s (14 atoms, 48 k-points) to 4.8 min (56 atoms, 6 k-points, cell with vacuum) on 4 vCPUs, summing to 6.5 min.", "r²SCAN+rVV10 single point with band energies, 3 runs (cell with vacuum): from 2.9 min (70 atoms, 9 k-points, bands at 12 k-points) to 4.0 min (84 atoms, 6 k-points, bands at 14 k-points) on 16 vCPUs (AMD EPYC), summing to 10 min.", "r²SCAN+rVV10 single point with band energies (14 atoms, 3×3×3 k-mesh, bands at 1 k-point): 21 s on 4 vCPUs (Intel Xeon).", "HSE06 single point with band energies (14 atoms, 3×3×3 k-mesh, bands at 2 k-points): 77 s on 16 vCPUs (Intel Xeon).", "HSE06 single point (42 atoms, 4 k-points, cell with vacuum): 1.9 min on 16 vCPUs (AMD EPYC).", "r²SCAN+rVV10 relaxation in a fixed cell (56 atoms, 4 k-points, cell with vacuum, 11 steps): 3.6 min on 16 vCPUs (Intel Xeon).", "Together these used 30 vCPU-hours.", "These runs were for 6 cuts of its faces together."]}}